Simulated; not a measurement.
{"material": "amorphous La₀.₆Hf₀.₄O₁.₇ on InAlAs₂", "family": "amorphous insulators on silicon, germanium and other cubic channels", "design": {"channel": "InAlAs2", "host": "La", "guest": "Hf", "share": 0.4, "nitrogen": 0}, "what": "one periodic stack of amorphous La₀.₆Hf₀.₄O₁.₇ and InAlAs₂(001), with two interfaces", "formula": "Al24Hf20In24La30As40O97", "method": "A stack is periodic, with two abrupt interfaces on InAlAs₂(001), and has no native oxide, interlayer, hydrogen or fixed charge. Both of the channel's faces end in Al and In. The insulator has just enough extra anions to take the electrons of the faces' cut bonds. The channel is an unstrained, ordered cell of eight atoms, and not a random alloy. The insulator was melted and quenched between the faces by the learned potential PET-MAD, with every mass set to 25 u, under restraints that keep the channel whole, its back bonds free of anions, the anions apart and the film unpolarised. Then r²SCAN relaxed it for up to about eight steps at one k-point, with the channel's inner planes held, and lined up the two sides by the potentials at their atoms. The insulator's edges are medians over 6 cells of the glass alone, which PET-MAD quenched and r²SCAN relaxed. They are from PBE0 with 1/ε∞ of exact exchange, in one snapshot of PET-MAD's zero-point and 300 K vibrations. The channel's edges are HSE06's at r²SCAN's lattice, with the valence edge raised as spin–orbit coupling raises r²SCAN's. The code is our DFT code, but for the channel's lattice and spin–orbit shift and the glass's ε∞, which are VASP's.", "check_against_measurements": {"summary": "This method failed its check, against internal photoemission from one group on 12 channels and photoemission from seven groups on silicon. Between channels, a change in the insulator's conduction edge over the channel's valence edge was 0.68 eV off (root mean square), where 0.5 was allowed and predicting no change gives 0.70. A change of insulator was 0.69 eV off for electrons, against 0.64, and 0.87 for holes, against 0.92. Without silica, both were about twice as far off as predicting no change. Against internal photoemission, the conduction edges of insulators other than silica lay 0.5 eV too low on silicon, on average, and 0.5 eV too high on germanium. Barriers for holes were 0.7 eV too high on average, and Al₂O₃'s and HfO₂'s on silicon 0.9 to 2.3 eV too high. Nine of the alloy channels weren't compared, SiGe among them. The channel's gap, which the barrier for electrons subtracts, is unchecked, as are the density, the permittivity and the bonds.", "properties": {}}, "caveats": ["The potential feels no long-range field, and it sets where the ions near the interface end up, and so the interface's dipole. Melting eight pairs again in r²SCAN moved their mean barriers by up to 0.7 eV, and the standard errors leave that out.", "A stack has a gap if r²SCAN gives it over 0.3 eV at its one k-point. The others are averaged in, and the mean is unsound if they are the majority.", "By our own rule, a cell is partly crystallised if its cations' strongest Bragg peak is over half a perfect crystal's. Glassy ones have 0.15 to 0.4 of it, and some lie between.", "The hybrid's gaps of these glasses can miss those of real films by about 2 eV either way. Silica's is 9.9 eV against a measured 8.9 (Afanas'ev and Stesmans, 2000)."], "this_stack": {"electron_barrier_ev": 1.774, "hole_barrier_ev": 2.534, "r2scan_gap_at_one_k_point_ev": 1.896}, "mean_of_all_stacks": {"electron_barrier_ev": 2.003, "hole_barrier_ev": 2.304, "percent_with_a_gap": 100.0}, "partly_crystallised": false, "strongest_bragg_peak_of_the_cations": 0.208, "mean_atom_of_the_channel_faces": {"bonds_to_insulator_anions": 2.188, "bonds_to_insulator_cations": 0.188, "bonds_along_the_face": 0.0, "share_with_under_four_bonds": 0.0}, "largest_force_left_ev_angstrom": 0.239, "quench_ps": 13.8, "structure_from_learned_potential": {"lattice_angstrom": [[11.771, 0.0, 0.0], [0.0, 11.771, 0.0], [0.0, 0.0, 33.998]], "sites_fractional": [["Al", 0.006, 0.0144, 0.4319], ["In", 0.2095, 0.2323, 0.4373], ["Al", 0.0114, 0.5139, 0.4286], ["In", 0.2278, 0.7253, 0.4365], ["Al", 0.5088, 0.022, 0.4395], ["In", 0.7299, 0.2172, 0.426], ["Al", 0.5129, 0.5137, 0.4288], ["In", 0.7499, 0.7088, 0.4358], ["As", 0.1138, 0.3738, 0.3889], ["As", 0.3768, 0.1289, 0.3954], ["As", 0.115, 0.8733, 0.3935], ["As", 0.3856, 0.6372, 0.3894], ["As", 0.6163, 0.372, 0.3887], ["As", 0.8847, 0.1183, 0.3846], ["As", 0.6126, 0.8661, 0.398], ["As", 0.8882, 0.6242, 0.3846], ["Al", 0.9985, 0.2509, 0.3451], ["In", 0.2518, 0.9995, 0.3483], ["Al", 0.0023, 0.755, 0.3455], ["In", 0.2543, 0.5019, 0.3471], ["Al", 0.4938, 0.2478, 0.3475], ["In", 0.7407, 0.9881, 0.3472], ["Al", 0.5021, 0.7556, 0.3472], ["In", 0.7487, 0.4962, 0.3446], ["As", 0.1142, 0.125, 0.3029], ["As", 0.3858, 0.375, 0.3029], ["As", 0.1142, 0.625, 0.3029], ["As", 0.3858, 0.875, 0.3029], ["As", 0.6142, 0.125, 0.3029], ["As", 0.8858, 0.375, 0.3029], ["As", 0.6142, 0.625, 0.3029], ["As", 0.8858, 0.875, 0.3029], ["Al", 0.0, 0.0, 0.2597], ["In", 0.25, 0.25, 0.2597], ["Al", 0.0, 0.5, 0.2597], ["In", 0.25, 0.75, 0.2597], ["Al", 0.5, 0.0, 0.2597], ["In", 0.75, 0.25, 0.2597], ["Al", 0.5, 0.5, 0.2597], ["In", 0.75, 0.75, 0.2597], ["As", 0.1142, 0.375, 0.2164], ["As", 0.3858, 0.125, 0.2164], ["As", 0.1142, 0.875, 0.2164], ["As", 0.3858, 0.625, 0.2164], ["As", 0.6142, 0.375, 0.2164], ["As", 0.8858, 0.125, 0.2164], ["As", 0.6142, 0.875, 0.2164], ["As", 0.8858, 0.625, 0.2164], ["Al", 0.0, 0.25, 0.1731], ["In", 0.25, 0.0, 0.1731], ["Al", 0.0, 0.75, 0.1731], ["In", 0.25, 0.5, 0.1731], ["Al", 0.5, 0.25, 0.1731], ["In", 0.75, 0.0, 0.1731], ["Al", 0.5, 0.75, 0.1731], ["In", 0.75, 0.5, 0.1731], ["As", 0.1142, 0.125, 0.1298], ["As", 0.3858, 0.375, 0.1298], ["As", 0.1142, 0.625, 0.1298], ["As", 0.3858, 0.875, 0.1298], ["As", 0.6142, 0.125, 0.1298], ["As", 0.8858, 0.375, 0.1298], ["As", 0.6142, 0.625, 0.1298], ["As", 0.8858, 0.875, 0.1298], ["Al", 0.9965, 0.9985, 0.0871], ["In", 0.2503, 0.2515, 0.0868], ["Al", 0.0028, 0.4983, 0.0841], ["In", 0.2447, 0.7543, 0.0851], ["Al", 0.5022, 0.9947, 0.086], ["In", 0.7518, 0.2511, 0.0872], ["Al", 0.5051, 0.4945, 0.0873], ["In", 0.7507, 0.7536, 0.0822], ["As", 0.1221, 0.3754, 0.0396], ["As", 0.3904, 0.1246, 0.0458], ["As", 0.1019, 0.8764, 0.0409], ["As", 0.3826, 0.6158, 0.0464], ["As", 0.6123, 0.3664, 0.0441], ["As", 0.8828, 0.1211, 0.0444], ["As", 0.6045, 0.8714, 0.0344], ["As", 0.892, 0.6227, 0.0355], ["Al", 0.0156, 0.2306, 0.0012], ["In", 0.2379, 0.0207, 0.0042], ["Al", 0.0303, 0.7246, 0.9914], ["In", 0.2699, 0.4913, 0.9948], ["Al", 0.4807, 0.2522, 0.9943], ["In", 0.7211, 0.0359, 0.9982], ["Al", 0.4968, 0.7082, 0.9968], ["In", 0.7295, 0.5071, 0.0009], ["O", 0.5232, 0.4646, 0.8042], ["O", 0.3224, 0.6493, 0.6098], ["Hf", 0.9661, 0.7975, 0.617], ["La", 0.2253, 0.7734, 0.5545], ["Hf", 0.1273, 0.0244, 0.6018], ["O", 0.2367, 0.2671, 0.496], ["O", 0.0402, 0.8975, 0.8773], ["Hf", 0.536, 0.3286, 0.5833], ["O", 0.6698, 0.4067, 0.5609], ["Hf", 0.0062, 0.5913, 0.5101], ["O", 0.2307, 0.0204, 0.6495], ["O", 0.1045, 0.4032, 0.7818], ["O", 0.7905, 0.3238, 0.7076], ["La", 0.8505, 0.1206, 0.6026], ["O", 0.2174, 0.9252, 0.9497], ["O", 0.6391, 0.1578, 0.8827], ["O", 0.1575, 0.4057, 0.6361], ["O", 0.7008, 0.8895, 0.852], ["Hf", 0.575, 0.7346, 0.7337], ["O", 0.4472, 0.3047, 0.5339], ["Hf", 0.0164, 0.5428, 0.7878], ["O", 0.1068, 0.17, 0.8055], ["La", 0.3742, 0.9735, 0.8501], ["O", 0.0175, 0.1141, 0.6402], ["Hf", 0.767, 0.7685, 0.8216], ["La", 0.7085, 0.0981, 0.8228], ["O", 0.9036, 0.1125, 0.8381], ["O", 0.5056, 0.3311, 0.9043], ["O", 0.2571, 0.1231, 0.7298], ["O", 0.457, 0.7798, 0.8562], ["O", 0.4214, 0.4444, 0.6039], ["O", 0.1774, 0.853, 0.7108], ["La", 0.0499, 0.6932, 0.7015], ["O", 0.4951, 0.9683, 0.9101], ["O", 0.1805, 0.6939, 0.8959], ["O", 0.9423, 0.9843, 0.7487], ["O", 0.6195, 0.6161, 0.6113], ["Hf", 0.9236, 0.146, 0.4983], ["O", 0.936, 0.8623, 0.6696], ["Hf", 0.5045, 0.1353, 0.9186], ["La", 0.8602, 0.8561, 0.5253], ["O", 0.1375, 0.8374, 0.6159], ["O", 0.4848, 0.9315, 0.6366], ["La", 0.0659, 0.3569, 0.5758], ["O", 0.6599, 0.7984, 0.6868], ["O", 0.8194, 0.0408, 0.9474], ["Hf", 0.0006, 0.7343, 0.8787], ["O", 0.3507, 0.3989, 0.6833], ["O", 0.9586, 0.534, 0.7298], ["La", 0.031, 0.9704, 0.8122], ["O", 0.842, 0.6785, 0.4889], ["O", 0.6733, 0.2892, 0.812], ["La", 0.2723, 0.2196, 0.6613], ["La", 0.0108, 0.9906, 0.936], ["Hf", 0.6577, 0.229, 0.694], ["O", 0.1143, 0.6692, 0.7678], ["O", 0.2997, 0.7425, 0.4917], ["O", 0.1032, 0.2585, 0.7101], ["O", 0.4905, 0.1478, 0.5815], ["O", 0.6631, 0.8646, 0.5149], ["La", 0.5024, 0.7613, 0.4973], ["O", 0.9702, 0.6331, 0.6375], ["O", 0.2479, 0.4708, 0.9326], ["O", 0.9314, 0.2888, 0.9659], ["O", 0.9384, 0.7806, 0.8208], ["O", 0.2377, 0.622, 0.6864], ["Hf", 0.2459, 0.7618, 0.9443], ["O", 0.6758, 0.005, 0.592], ["O", 0.0669, 0.1323, 0.4563], ["Hf", 0.4738, 0.6081, 0.5833], ["O", 0.965, 0.9546, 0.5855], ["O", 0.6205, 0.5887, 0.455], ["La", 0.7084, 0.4296, 0.7656], ["La", 0.4222, 0.4677, 0.7432], ["O", 0.4751, 0.1502, 0.6776], ["La", 0.587, 0.7989, 0.9033], ["Hf", 0.5595, 0.0805, 0.6302], ["La", 0.6168, 0.0497, 0.5248], ["O", 0.5944, 0.6141, 0.9754], ["O", 0.4938, 0.0867, 0.8119], ["O", 0.1688, 0.6669, 0.9844], ["Hf", 0.1968, 0.5186, 0.8776], ["O", 0.8103, 0.2615, 0.4804], ["O", 0.5933, 0.5695, 0.7275], ["La", 0.4838, 0.2936, 0.8363], ["O", 0.4373, 0.3968, 0.9801], ["Hf", 0.0145, 0.2405, 0.8535], ["La", 0.6395, 0.8159, 0.6157], ["La", 0.7795, 0.5036, 0.8686], ["La", 0.0804, 0.0269, 0.702], ["O", 0.1, 0.6087, 0.4554], ["La", 0.2295, 0.2509, 0.9245], ["O", 0.7037, 0.4354, 0.9408], ["O", 0.923, 0.9796, 0.4726], ["O", 0.6992, 0.8122, 0.7677], ["O", 0.3847, 0.1817, 0.9602], ["O", 0.8101, 0.0675, 0.5324], ["La", 0.2778, 0.779, 0.7658], ["O", 0.8538, 0.5145, 0.8054], ["O", 0.7194, 0.0834, 0.6626], ["O", 0.2188, 0.971, 0.5542], ["O", 0.4748, 0.7737, 0.5662], ["O", 0.0741, 0.1473, 0.8961], ["O", 0.8862, 0.3354, 0.8749], ["La", 0.4498, 0.1278, 0.7466], ["O", 0.8342, 0.6882, 0.8814], ["O", 0.3675, 0.1556, 0.881], ["Hf", 0.2834, 0.5099, 0.6465], ["O", 0.8969, 0.5036, 0.546], ["O", 0.3301, 0.538, 0.845], ["La", 0.3221, 0.1367, 0.5356], ["O", 0.2335, 0.9252, 0.8065], ["O", 0.4473, 0.6728, 0.7784], ["O", 0.9343, 0.4688, 0.4692], ["O", 0.6039, 0.1757, 0.971], ["O", 0.1488, 0.3546, 0.8695], ["O", 0.4553, 0.9761, 0.4851], ["O", 0.6603, 0.6401, 0.8293], ["O", 0.001, 0.7743, 0.9437], ["O", 0.6596, 0.1042, 0.7378], ["La", 0.3276, 0.4452, 0.5079], ["O", 0.032, 0.7377, 0.5402], ["La", 0.774, 0.9476, 0.7138], ["Hf", 0.1821, 0.2573, 0.7642], ["O", 0.1373, 0.5112, 0.5359], ["O", 0.408, 0.4391, 0.4512], ["La", 0.9725, 0.3801, 0.6844], ["O", 0.8192, 0.7559, 0.5893], ["O", 0.3457, 0.2955, 0.7762], ["O", 0.6222, 0.264, 0.6323], ["O", 0.4769, 0.5733, 0.5276], ["O", 0.1197, 0.1404, 0.9793], ["La", 0.8065, 0.5353, 0.6045], ["Hf", 0.4833, 0.6148, 0.8336], ["O", 0.9104, 0.3629, 0.619], ["O", 0.622, 0.1067, 0.4546], ["O", 0.2083, 0.1848, 0.591], ["O", 0.4119, 0.7469, 0.9558], ["Hf", 0.537, 0.4675, 0.9359], ["O", 0.5555, 0.3176, 0.7309], ["O", 0.4295, 0.8135, 0.7174], ["La", 0.318, 0.8366, 0.6599], ["La", 0.7545, 0.4552, 0.4984], ["La", 0.7866, 0.2391, 0.9286], ["O", 0.5434, 0.5778, 0.8918], ["O", 0.989, 0.1962, 0.5481], ["O", 0.0494, 0.5795, 0.8504]]}, "structure_after_r2scan": {"lattice_angstrom": [[11.771, 0.0, 0.0], [0.0, 11.771, 0.0], [0.0, 0.0, 33.998]], "sites_fractional": [["Al", 0.0019, 0.0137, 0.4333], ["In", 0.2071, 0.228, 0.437], ["Al", 0.0091, 0.5135, 0.4291], ["In", 0.225, 0.7262, 0.4378], ["Al", 0.5112, 0.0194, 0.439], ["In", 0.7301, 0.218, 0.4269], ["Al", 0.5151, 0.5109, 0.4295], ["In", 0.7487, 0.7083, 0.4363], ["As", 0.1117, 0.3725, 0.3894], ["As", 0.3769, 0.1286, 0.3956], ["As", 0.1125, 0.8732, 0.3943], ["As", 0.3844, 0.636, 0.3911], ["As", 0.6178, 0.3717, 0.3884], ["As", 0.8841, 0.1188, 0.3854], ["As", 0.6141, 0.8651, 0.3978], ["As", 0.888, 0.6261, 0.3852], ["Al", 0.9976, 0.2502, 0.3452], ["In", 0.2514, 0.9992, 0.3486], ["Al", 0.0022, 0.7551, 0.3457], ["In", 0.2538, 0.5011, 0.3478], ["Al", 0.4939, 0.2478, 0.3476], ["In", 0.7418, 0.9887, 0.3473], ["Al", 0.5003, 0.7537, 0.3476], ["In", 0.7501, 0.4971, 0.3448], ["As", 0.1142, 0.125, 0.3029], ["As", 0.3858, 0.375, 0.3029], ["As", 0.1142, 0.625, 0.3029], ["As", 0.3858, 0.875, 0.3029], ["As", 0.6142, 0.125, 0.3029], ["As", 0.8858, 0.375, 0.3029], ["As", 0.6142, 0.625, 0.3029], ["As", 0.8858, 0.875, 0.3029], ["Al", 0.0, 0.0, 0.2597], ["In", 0.25, 0.25, 0.2597], ["Al", 0.0, 0.5, 0.2597], ["In", 0.25, 0.75, 0.2597], ["Al", 0.5, 0.0, 0.2597], ["In", 0.75, 0.25, 0.2597], ["Al", 0.5, 0.5, 0.2597], ["In", 0.75, 0.75, 0.2597], ["As", 0.1142, 0.375, 0.2164], ["As", 0.3858, 0.125, 0.2164], ["As", 0.1142, 0.875, 0.2164], ["As", 0.3858, 0.625, 0.2164], ["As", 0.6142, 0.375, 0.2164], ["As", 0.8858, 0.125, 0.2164], ["As", 0.6142, 0.875, 0.2164], ["As", 0.8858, 0.625, 0.2164], ["Al", 0.0, 0.25, 0.1731], ["In", 0.25, 0.0, 0.1731], ["Al", 0.0, 0.75, 0.1731], ["In", 0.25, 0.5, 0.1731], ["Al", 0.5, 0.25, 0.1731], ["In", 0.75, 0.0, 0.1731], ["Al", 0.5, 0.75, 0.1731], ["In", 0.75, 0.5, 0.1731], ["As", 0.1142, 0.125, 0.1298], ["As", 0.3858, 0.375, 0.1298], ["As", 0.1142, 0.625, 0.1298], ["As", 0.3858, 0.875, 0.1298], ["As", 0.6142, 0.125, 0.1298], ["As", 0.8858, 0.375, 0.1298], ["As", 0.6142, 0.625, 0.1298], ["As", 0.8858, 0.875, 0.1298], ["Al", 0.9974, 0.9988, 0.0864], ["In", 0.2469, 0.2543, 0.0872], ["Al", 0.0005, 0.5013, 0.0841], ["In", 0.2439, 0.7569, 0.0847], ["Al", 0.5033, 0.9936, 0.0861], ["In", 0.7514, 0.2516, 0.0871], ["Al", 0.5039, 0.496, 0.0868], ["In", 0.7499, 0.7544, 0.0816], ["As", 0.1207, 0.381, 0.0405], ["As", 0.3927, 0.1299, 0.0488], ["As", 0.1115, 0.8874, 0.04], ["As", 0.384, 0.6211, 0.0468], ["As", 0.6117, 0.3671, 0.044], ["As", 0.8834, 0.1226, 0.0446], ["As", 0.6065, 0.8758, 0.0339], ["As", 0.8915, 0.6259, 0.0353], ["Al", 0.0094, 0.2413, 0.002], ["In", 0.252, 0.0437, 0.9988], ["Al", 0.0327, 0.7358, 0.9935], ["In", 0.2669, 0.5002, 0.9963], ["Al", 0.4754, 0.2519, 0.9955], ["In", 0.7188, 0.0475, 0.9972], ["Al", 0.4987, 0.7123, 0.9965], ["In", 0.7323, 0.5031, 0.9999], ["O", 0.5305, 0.4782, 0.8072], ["O", 0.3095, 0.6558, 0.6123], ["Hf", 0.9578, 0.8021, 0.6232], ["La", 0.2204, 0.7812, 0.5568], ["Hf", 0.1171, 0.0274, 0.6067], ["O", 0.2319, 0.2695, 0.4946], ["O", 0.0332, 0.9109, 0.8799], ["Hf", 0.5228, 0.3365, 0.5873], ["O", 0.6549, 0.4002, 0.5598], ["Hf", 0.9998, 0.5952, 0.5104], ["O", 0.2185, 0.0224, 0.6547], ["O", 0.0513, 0.3823, 0.7961], ["O", 0.7766, 0.3282, 0.7098], ["La", 0.8427, 0.1299, 0.6049], ["O", 0.2223, 0.9373, 0.9477], ["O", 0.6328, 0.173, 0.8816], ["O", 0.1487, 0.4146, 0.639], ["O", 0.72, 0.8991, 0.8448], ["Hf", 0.5675, 0.7379, 0.7318], ["O", 0.3968, 0.3296, 0.5473], ["Hf", 0.0003, 0.5452, 0.7941], ["O", 0.1158, 0.1673, 0.8111], ["La", 0.3607, 0.9814, 0.8529], ["O", 0.006, 0.1182, 0.6453], ["Hf", 0.7762, 0.7626, 0.817], ["La", 0.7061, 0.1053, 0.8195], ["O", 0.8959, 0.1402, 0.8371], ["O", 0.4913, 0.3334, 0.907], ["O", 0.2401, 0.1312, 0.7354], ["O", 0.4453, 0.7912, 0.8554], ["O", 0.4227, 0.4582, 0.614], ["O", 0.1644, 0.8516, 0.7162], ["La", 0.0465, 0.6871, 0.7064], ["O", 0.5035, 0.9775, 0.9079], ["O", 0.1794, 0.7064, 0.8971], ["O", 0.9246, 0.9922, 0.7528], ["O", 0.6125, 0.6241, 0.6073], ["Hf", 0.9209, 0.1477, 0.4997], ["O", 0.9298, 0.8652, 0.6757], ["Hf", 0.5024, 0.1424, 0.9191], ["La", 0.8584, 0.8585, 0.5285], ["O", 0.1277, 0.8398, 0.6194], ["O", 0.4731, 0.9399, 0.6347], ["La", 0.0573, 0.3642, 0.5788], ["O", 0.6443, 0.8058, 0.6845], ["O", 0.818, 0.0512, 0.9465], ["Hf", 0.9984, 0.7451, 0.8814], ["O", 0.3363, 0.4016, 0.6882], ["O", 0.9459, 0.5295, 0.7356], ["La", 0.0209, 0.9847, 0.8162], ["O", 0.838, 0.6864, 0.4898], ["O", 0.6734, 0.2989, 0.8111], ["La", 0.2541, 0.2278, 0.6666], ["La", 0.0107, 0.005, 0.9375], ["Hf", 0.6432, 0.2333, 0.6971], ["O", 0.1168, 0.6475, 0.7715], ["O", 0.2945, 0.7414, 0.4932], ["O", 0.0938, 0.2763, 0.715], ["O", 0.4915, 0.1572, 0.5797], ["O", 0.6553, 0.8613, 0.5268], ["La", 0.4977, 0.7617, 0.4994], ["O", 0.9602, 0.6365, 0.6431], ["O", 0.2478, 0.4825, 0.9339], ["O", 0.9133, 0.3028, 0.9709], ["O", 0.9467, 0.7844, 0.8226], ["O", 0.2377, 0.6281, 0.6903], ["Hf", 0.2459, 0.772, 0.9456], ["O", 0.6703, 0.0172, 0.5944], ["O", 0.0643, 0.1312, 0.4573], ["Hf", 0.4592, 0.6114, 0.5848], ["O", 0.9547, 0.9585, 0.5906], ["O", 0.6201, 0.5886, 0.4564], ["La", 0.7045, 0.4393, 0.7663], ["La", 0.4157, 0.4754, 0.7459], ["O", 0.4626, 0.1523, 0.68], ["La", 0.6022, 0.8138, 0.8947], ["Hf", 0.5492, 0.0884, 0.6315], ["La", 0.6128, 0.0507, 0.526], ["O", 0.5911, 0.6097, 0.9774], ["O", 0.4845, 0.0946, 0.8136], ["O", 0.1694, 0.6751, 0.9857], ["Hf", 0.1947, 0.5315, 0.8796], ["O", 0.8078, 0.2631, 0.4815], ["O", 0.586, 0.5731, 0.7252], ["La", 0.4865, 0.3022, 0.8382], ["O", 0.4281, 0.3945, 0.9819], ["Hf", 0.0112, 0.2673, 0.8507], ["La", 0.6265, 0.8251, 0.6101], ["La", 0.7643, 0.5232, 0.8736], ["La", 0.0682, 0.0243, 0.7073], ["O", 0.1011, 0.6045, 0.4563], ["La", 0.227, 0.2631, 0.924], ["O", 0.6978, 0.4366, 0.9395], ["O", 0.9202, 0.9798, 0.4744], ["O", 0.7004, 0.8, 0.7645], ["O", 0.3766, 0.1737, 0.9633], ["O", 0.8062, 0.0704, 0.5334], ["La", 0.2712, 0.7786, 0.7704], ["O", 0.8311, 0.573, 0.8073], ["O", 0.7065, 0.0911, 0.6647], ["O", 0.2095, 0.9789, 0.5589], ["O", 0.455, 0.7768, 0.567], ["O", 0.0532, 0.1745, 0.8983], ["O", 0.8835, 0.3634, 0.8732], ["La", 0.4372, 0.1336, 0.7496], ["O", 0.8332, 0.701, 0.8862], ["O", 0.3609, 0.1611, 0.8833], ["Hf", 0.2781, 0.5148, 0.6498], ["O", 0.8883, 0.5117, 0.5472], ["O", 0.3214, 0.5524, 0.844], ["La", 0.3064, 0.1516, 0.5411], ["O", 0.2215, 0.9255, 0.8091], ["O", 0.4451, 0.6752, 0.7782], ["O", 0.9286, 0.4734, 0.4695], ["O", 0.599, 0.179, 0.9713], ["O", 0.1524, 0.3682, 0.8707], ["O", 0.4625, 0.9658, 0.4839], ["O", 0.6467, 0.6745, 0.8396], ["O", 0.0016, 0.7856, 0.9461], ["O", 0.6478, 0.1061, 0.7409], ["La", 0.3098, 0.4554, 0.5041], ["O", 0.0311, 0.7435, 0.5378], ["La", 0.7622, 0.9496, 0.7142], ["Hf", 0.1711, 0.2638, 0.769], ["O", 0.1269, 0.5131, 0.5375], ["O", 0.4185, 0.4294, 0.4532], ["La", 0.9575, 0.3825, 0.6869], ["O", 0.8169, 0.7579, 0.5928], ["O", 0.3305, 0.3113, 0.7801], ["O", 0.605, 0.2734, 0.6364], ["O", 0.4604, 0.5736, 0.5296], ["O", 0.1169, 0.156, 0.9791], ["La", 0.7987, 0.5454, 0.6063], ["Hf", 0.4758, 0.6257, 0.8354], ["O", 0.8986, 0.3665, 0.6204], ["O", 0.6195, 0.1091, 0.4552], ["O", 0.1952, 0.1897, 0.5967], ["O", 0.4089, 0.7514, 0.9575], ["Hf", 0.5288, 0.4703, 0.9382], ["O", 0.5451, 0.3218, 0.7352], ["O", 0.4204, 0.8256, 0.7207], ["La", 0.3106, 0.8419, 0.6637], ["La", 0.7486, 0.4551, 0.4999], ["La", 0.7951, 0.2449, 0.9235], ["O", 0.5321, 0.574, 0.8929], ["O", 0.9852, 0.2005, 0.5493], ["O", 0.0416, 0.5844, 0.8548]]}, "definitions": "The barrier for holes is the channel's valence edge less the insulator's, and that for electrons is the insulator's conduction edge less the channel's. By our own rule, the glass's valence edge passes over one filled level for every 20 anions, which in oxides usually puts it 0.2 to 0.7 eV under the highest, and with nitrogen can put it further. Its conduction edge passes over up to as many empty levels that are spread over fewer than ten atoms.", "run_times": ["r²SCAN and HSE06 on the channel's crystal in our DFT code (8 atoms): 322 s on 16 vCPUs (Intel Xeon).", "melt, quench and vibrations of the glass with PET-MAD, 6 runs (100 atoms): 1,805 to 3,463 s each on 4 vCPUs (AMD EPYC).", "r²SCAN relaxation of the glass in our DFT code, 6 runs (100 atoms): 272 to 474 s each on 16 vCPUs (AMD EPYC, Intel Xeon).", "levels of the glass in our DFT code, once with HSE06 and twice with dielectric-dependent PBE0, 6 runs (100 atoms): 453 to 999 s each on 16 vCPUs (AMD EPYC, Intel Xeon).", "melt and quench of the insulator on the channel with PET-MAD, 10 runs (235 atoms): 519 to 1,931 s each on 16 vCPUs (AMD EPYC, Intel Xeon).", "r²SCAN relaxation of the stack in our DFT code, 10 runs (235 atoms): 306 to 987 s each on 16 vCPUs (AMD EPYC, Intel Xeon)."]}